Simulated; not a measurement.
{"formula": "VWMo6", "space_group": "P4/mmm", "property": "orbital make-up of the electronic states", "method": {"name": "r²SCAN, with Löwdin's projections of the states", "program": "our DFT code", "known_error": "In our tests on 61 crystals, our DFT code and VASP agreed within 0.05 eV on a centre and 1 point on a share nine times in ten, but another choice of orbitals often changes a share by 10 to 60% of itself, and typically moves a centre by 0.1 eV, or by 0.3 for an early metal's d and 0.7 for a metal's p."}, "notes": ["Our DFT code projects the states on free atoms' orbitals, made orthogonal by Löwdin's method, and our own script averages over energy, so counts and shares are approximate.", "A shell's centre is the mean energy of the middle 80% of its filled states, over all its element's atoms, and its marks are the means around their 10% and 90% points. Its count includes its share of the bonds, so a formally empty shell has one too.", "Energies are from the Fermi level, and states are counted down to −17 eV. A shell may have gaps between its marks, so its centre is a mean and needn't be a level. Weight in a distant band can pull a mark far out, and the centre too.", "Densities of states are of both spins, and are converged to about 5%, except beside narrow peaks and in dips. Those at the Fermi level are averaged over about 0.1 eV, so beside a steep edge they take in its tail.", "The rest of the states lies in shells that aren't named, such as most elements' outer s, or in no orbital, as between the atoms. Most metals' empty p shells aren't projected on, so their neighbours' counts and shares take in part of that weight.", "These states are calculated without spin–orbit coupling, which would split W 5d."], "values": {"filled_shells": {"V 3d": {"electrons_per_atom": 3.8, "centre_eV": -1.91, "lower_mark_eV": -3.9, "upper_mark_eV": -0.6}, "W 5d": {"electrons_per_atom": 4.8, "centre_eV": -2.97, "lower_mark_eV": -4.7, "upper_mark_eV": -1.1}, "Mo 4d": {"electrons_per_atom": 5.2, "centre_eV": -2.81, "lower_mark_eV": -4.7, "upper_mark_eV": -1.0}}, "states_at_the_fermi_level_per_eV_per_atom": 0.46, "mean_states_per_eV_per_atom_in_ranges_from_the_fermi_level": {"−1.5 to 0 eV": 0.81, "−0.3 to 0 eV": 0.48, "0 to 0.3 eV": 0.48, "0 to 1.5 eV": 0.83}, "shares_at_the_fermi_level_percent": {"Mo 4d": 61, "V 3d": 15, "W 5d": 8, "the rest": 15}, "states_at_the_fermi_level_per_eV_per_atom_of_its_element": {"V 3d": 0.57, "W 5d": 0.31, "Mo 4d": 0.38}}, "structure": {"cell": {"a": 4.43, "c": 6.265}, "sites": [["V", "1a", 0, 0, 0], ["W", "1d", 0.5, 0.5, 0.5], ["Mo", "1b", 0, 0, 0.5], ["Mo", "1c", 0.5, 0.5, 0], ["Mo", "4i", 0, 0.5, 0.2474]], "relaxed_in": "r²SCAN", "starting_structure": "a calculated one from the Open Quantum Materials Database"}, "ground_state": {"method": "r²SCAN", "program": "our DFT code", "energy_above_hull_meV_per_atom": 2, "magnetic_order": "none"}, "repeats": [{"of": "the analysis of the shells", "report": ["Our own script projected VASP's r²SCAN states of our DFT code's structure on free atoms' orbitals, made orthogonal by Löwdin's method, so counts and shares are approximate.", "Filled states per atom, of the shells that this analysis covers, with their centre, and in brackets their mean energies around the 10% and the 90% mark: V 3d, 3.8 electrons at −1.92 eV (−3.93 to −0.65); W 5d, 4.8 electrons at −2.97 eV (−4.74 to −1.13); Mo 4d, 5.2 electrons at −2.82 eV (−4.67 to −1.04).", "Energies are from the Fermi level, and states are counted down to −17 eV. A shell may have gaps between its marks, and a little weight in a distant band can pull either one far out."]}, {"of": "the analysis of the Fermi level", "report": ["Our own script projected VASP's r²SCAN states of our DFT code's structure on free atoms' orbitals, made orthogonal by Löwdin's method, so counts and shares are approximate.", "States at the Fermi level, per eV and per atom of each element: V 3d 0.624, W 5d 0.343 and Mo 4d 0.414. So the states there are 15% V 3d, 8% W 5d, 61% Mo 4d and 15% in other orbitals.", "All the states, of both spins, per eV and atom: 0.505 at the Fermi level. Below it they average 0.478 over 0.3 eV and 0.807 over 1.5 eV, and above it 0.482 and 0.827.", "Within 1.5 eV of the Fermi level, and averaged over about 0.1 eV, that density is highest (1.55) at the lower end of that range. It is lowest (0.44) at −0.35 eV."]}], "notes_on_the_results": {"notes": ["Within 1.5 eV of the Fermi level the density of states, per eV and atom and averaged over about 0.1 eV, is highest (1.55) at the lower end of that range. Within 1.5 eV of the Fermi level it is lowest (0.44) at −0.35 eV."]}, "run_times": {"this_property": ["Our DFT code, r²SCAN single point with density of states (8 atoms, 384 k-points, 2,475-point k-mesh for the density of states): 15 s on 16 vCPUs (AMD EPYC)."]}}